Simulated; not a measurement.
{"formula": "La4GeBiTe2", "space_group": "P2/m", "property": "surface energy and work function", "of": {"face": "(1 0 -1)", "terminations": ["La, with BiTe at 0.14 Å beneath it as cut", "La2GeTe, with La at 3.09 Å beneath it as cut"]}, "method": {"name": "r²SCAN+rVV10 on a slab", "program": "dft", "known_error": "In our r²SCAN tests, work functions were 0.2 eV too low on average and up to 0.7 (37 faces of 16 crystals), and five elements' mean surface energies within 21% of measurement; compounds' are untested."}, "notes": ["The surface stress is rough: in our test on one face of a metal, it went from 0.8 to 1.9 N/m with the mesh and the thickness.", "The cut breaks 4.8 La–Te (3.25 to 3.37 Å), 2.4 La–Bi (3.23 Å) and 2.4 La–Ge (3.10 Å) bonds per nm², for the two new faces together.", "The slab's two sides differ, so its energy and stress are their means, and any pair of numbers is in the order of the terminations.", "The slab is bare and stoichiometric. A learned potential (PET-OMat) chose its cut and starting positions, from which r²SCAN+rVV10 relaxed it, with its middle held. A reconstruction may have been missed, and no other thickness was tried.", "The values leave out spin–orbit coupling."], "values": {"mean_surface_energy_J_per_m2": 0.66, "work_function_eV": [3.24, 3.11], "mean_tensile_surface_stress_averaged_over_directions_N_per_m": 0.9, "outer_atoms_move_out_from_slab_middle_A": [{"La": -0.25}, {"La": -0.06, "Ge": -0.08, "Te": 0.05}]}, "structure": {"cell": {"a": 7.924, "b": 4.557, "c": 7.939, "beta": 109.3}, "sites": [["La", "2m", 0.2374, 0, 0.7589], ["La", "2n", 0.2306, 0.5, 0.2322], ["Ge", "1a", 0, 0, 0], ["Bi", "1f", 0, 0.5, 0.5], ["Te", "1e", 0.5, 0.5, 0], ["Te", "1g", 0.5, 0, 0.5]], "relaxed_in": "r²SCAN+rVV10", "starting_structure": "a calculated one from the Alexandria database", "slab": {"atoms": 16, "thickness_A": 12.9, "surface_cell": {"a": 4.56, "b": 9.18, "gamma": 90.0}}}, "ground_state": {"method": "r²SCAN+rVV10", "program": "dft", "energy_above_hull_meV_per_atom": 15, "magnetic_order": "none"}, "run_times": {"this_property": ["The learned potential PET-OMat, first guess at the structure, which DFT may not use (8 atoms): 11 s on 4 vCPUs (AMD EPYC).", "The learned potential PET-OMat, screening and relaxations of candidate slabs, 3 runs (at most 112 atoms): from 33 s (1 face) to 2.5 min (14 faces) on 16 vCPUs, summing to 3.6 min.", "r²SCAN+rVV10 relaxation in a fixed cell, 3 runs (cell with vacuum): from 36 s (16 atoms, 32 k-points, 4 steps) to 2.9 min (32 atoms, 20 k-points, 5 steps) on 16 vCPUs, summing to 4.4 min.", "r²SCAN+rVV10 single point, 6 runs: from 24 s (8 atoms, 792 k-points) to 2.0 min (32 atoms, 42 k-points, cell with vacuum) on 16 vCPUs, summing to 4.8 min.", "Together these used 3.4 vCPU-hours.", "These runs were for 3 cuts of its faces together."]}}